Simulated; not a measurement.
{"formula": "DyGa", "space_group": "Cmcm", "property": "Bader charges", "method": {"name": "r²SCAN, with Bader's analysis of the density", "program": "our DFT code", "known_error": "In our tests on ten compounds of lanthanides with 4f in the core, our DFT code's charge on the lanthanide was 0.03 to 0.08 e higher than VASP's, and no other element's differed by more."}, "notes": ["A Bader charge is not an oxidation state: in a salt it's usually smaller, and in an alloy it also counts how the atoms share the space.", "Our own script averages the atoms' charges, and gives any maximum of the density on a bond between two like atoms of a non-metal or metalloid to those atoms.", "Electrons between the atoms, as in an electride, count as an atom's unless the density has a maximum there.", "The remaining notes are on the crystal's structure and ground state.", "Dy is calculated as trivalent, with its 4f electrons held in the core, so their moment and levels are left out. Its PAW file is pslibrary's, regenerated with an added f projector that was set by agreement with VASP."], "caution": "The crystal's structure or ground state is in some doubt; see the notes after the results.", "structure": {"cell": {"a": 4.311, "b": 10.823, "c": 4.051}, "sites": [["Dy", "4c", 0, 0.1391, 0.25], ["Ga", "4c", 0, 0.4254, 0.25]], "relaxed_in": "r²SCAN", "starting_structure": "a measured one from the Crystallography Open Database"}, "values": {"mean_charges_e": {"Dy": 1.44, "Ga": -1.44}, "mean_basin_volumes_Å3": {"Dy": 19.5, "Ga": 27.8}}, "ground_state": {"method": "r²SCAN", "program": "our DFT code", "energy_above_hull_meV_per_atom": 0, "magnetic_order_without_4f_moments": "ferromagnetic"}, "notes_on_the_results": {"notes": ["The remaining notes are on the crystal's structure and ground state.", "DFT often gives a metal weak moments, outside its 4f shells, that the real one lacks, so this one's may not be real."]}, "run_times": {"this_property": ["Our DFT code, r²SCAN single point with Bader charges (4 atoms, 2,160 k-points, spin-polarised): 28 s on 16 vCPUs (AMD EPYC)."]}}